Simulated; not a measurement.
{"formula": "Ni9In2Sb", "space_group": "P4/mmm", "property": "magnetic ground state among collinear orders", "method": {"name": "r²SCAN", "program": "dft", "known_error": "On metals of V to Ni other than oxides and halides in our tests, it told rightly whether a magnet has a net moment or is an antiferromagnet in 82 of 96, made strong magnets' net moments 14% too large on average, and gave moments to 13 of 22 that have no magnetic order. Its competing phases and elements may have used any of our builds. Put on one zero, their energies agreed within 0.13 meV per atom in nine of ten, but about one magnetic run in fifty ended in another state."}, "notes": ["The moments are spins alone, and a site's is that within a sphere whose radius is about 0.4 of its atom's shortest bond.", "A label such as Ni2 counts that element's sites, in the structure's order.", "The values with spin–orbit coupling rest on a further run, with no atom moved and the spins started along c. All the others leave it out.", "Plain r²SCAN's moments in the antiferromagnetic metals that we tested were about right where the measured ones are large, but 1 to 2 μB too high where those are about 2 μB or less. Plain r²SCAN also gives moments, small or large, to many metals that have no magnetic order."], "caution": "Some of these results are doubtful; see the notes after them.", "structure": {"cell": {"a": 3.691, "c": 11.095}, "sites": [["Ni", "1a", 0, 0, 0], ["Ni", "2e", 0, 0.5, 0.5], ["Ni", "2g", 0, 0, 0.3317], ["Ni", "4i", 0, 0.5, 0.1643], ["In", "2h", 0.5, 0.5, 0.3336], ["Sb", "1c", 0.5, 0.5, 0]], "relaxed_in": "r²SCAN", "starting_structure": "a calculated one from the Alexandria database"}, "values": {"magnetic_order": "antiferromagnetic", "kind_of_order_is_decided_in_this_method": false, "net_moment_μB_per_formula_unit": 0.0, "site_moments_μB": {"Ni2": [0.37, -0.37], "Ni3": [0.31, -0.31], "Ni4": [0.2, -0.2]}, "with_spin_orbit": {"sizes_of_spin_moments_μB": {"Ni": {"from": 0.0, "to": 0.36}}}, "without_it_on_the_same_k_points": {"sizes_of_spin_moments_μB": {"Ni": {"from": 0.0, "to": 0.36}}}, "list_of_orders": [{"order": "the ground state's order (spins opposed in all of the Ni4–Ni4 pairs at 3.65 Å, none of the Ni2–Ni2 pairs at 3.69 Å and none of the Ni3–Ni3 pairs at 3.73 Å)", "energy_meV_per_magnetic_atom": -1.4}, {"order": "parallel spins (0.3 μB on only half of the Ni)", "energy_meV_per_magnetic_atom": 0}, {"order": "spins opposed in none of the Ni4–Ni4 pairs at 3.65 Å and all of the Ni3–Ni3 pairs at 3.73 Å (0.2 μB on only 3/4 of the Ni)", "energy_meV_per_magnetic_atom": 7.8}]}, "ground_state": {"method": "r²SCAN", "program": "dft", "energy_above_hull_meV_per_atom": 50}, "notes_on_the_results": {"notes": ["By their coarse meshes of k-points, the list's energies can be several meV off.", "The magnetic order is undecided, since the lowest states are too close to rank with confidence. One of them has a net moment of 1.4 μB per formula unit, and the values are for another. Spins are parallel out to 2.63 Å, and opposed in all of the Ni4–Ni4 pairs at 3.65 Å and in none of the Ni2–Ni2 pairs at 3.69 Å. DFT often gives a metal weak moments that the real one lacks, so this one's may not be real.", "This is the lowest state found from 14 collinear starts. The list's distances and energies, per magnetic atom, are from rougher runs with fewer k-points, on the structure relaxed from parallel spins. With the full k-points, and relaxed only where that promised a gain, this state lies 1.3 meV per magnetic atom below parallel spins. Relaxing this order promised next to no gain, so its structure is the one to which the parallel start relaxed. The list leaves out further states, from +7.9 up. The atoms that count as magnetic here are 8/9 of the Ni."]}}